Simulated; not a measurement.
{"series": "Core levels of the products of the adsorption of Hacac on bixbyite Y₂O₃(111)", "what_changes": "how the surface is ended", "about": "These values are gathered from the members' own records, and the series may have further members that aren't given here. A pair of members is compared in the methods that have both. The methods disagree on it if two put it in opposite orders, each by more than any stated margin, and it's otherwise too close to tell if one is within that margin. Signs are counted likewise. A percentage is null where the mean size is within the margin. Agreement between methods doesn't show that they're right.", "quantities": [{"quantity": "O 1s binding energy from the clean face's vacuum level, in eV", "methods_and_checks": ["Plane-wave PAW DFT in VASP 6.6.1, as the difference of total energies with and without a core hole, corrected on a surface for the hole's periodic images. Each functional takes the same structure, which r²SCAN+rVV10 in our DFT code relaxed, mostly from a learned potential's proposal. Each element's binding energies are tied to one measured line, so the functionals' agreement on their size shows little, and it's their changes between members that test them. The runs have a frozen core, and on our test molecules r²SCAN's 2p shifts of Al, Si, P and S were on average 6 to 7% larger than all-electron PySCF's, by up to 0.6 eV, and some metals' were off by as large a share or more. A small shift whose initial- and final-state parts nearly cancel can be off by a larger one. A member with unlike atoms of an element gives the sort that its note names. Unless the quantity names an element, that atom can be of another element from one member to the next, as the one that binds comes first. Outside metals each face has its own zero, its vacuum level, so a change of binding energy between faces includes that of their potentials, and spectra wouldn't show it as it stands. Members can differ in their site and coverage, and their own records have the known errors."], "members": [{"member": "bare bixbyite Y₂O₃(111)", "note": "1s of O in C5H7O2, bonded to C, and to 2 Y of the surface; its sort is unchecked against measurements", "r²SCAN": 536.61, "HSE06": 536.54, "PBEsol": 536.64}, {"member": "fluorinated bixbyite Y₂O₃(111), with 3.1 bridging F per nm²", "note": "1s of O in C5H7O2, bonded to C, and to 2 Y of the surface; its sort is unchecked against measurements", "r²SCAN": 536.5, "HSE06": 536.43, "PBEsol": 536.57}, {"member": "hydroxylated bixbyite Y₂O₃(111), with 3.1 bridging OH per nm²", "note": "1s of O in C5H7O2, bonded to C, and to 2 Y of the surface; its sort is unchecked against measurements", "r²SCAN": 535.75, "HSE06": 535.68, "PBEsol": 535.81}], "agreement": {"margin": 0.1, "all methods": {"on_each_member's_sign": {"agree": 3, "disagree": 0}, "on_each_pair's_order": {"agree": 2, "disagree": 0, "too_close_to_tell": 1}}, "HSE06 against r²SCAN": {"on_each_member's_sign": {"agree": 3, "disagree": 0}, "on_each_pair's_order": {"agree": 3, "disagree": 0}, "mean_difference": -0.07, "mean_absolute_difference_as_percent_of_the_mean_size": 0.0, "mean_absolute_difference_in_changes_between_members_as_percent_of_their_mean_size": 0.0}, "PBEsol against r²SCAN": {"on_each_member's_sign": {"agree": 3, "disagree": 0}, "on_each_pair's_order": {"agree": 2, "disagree": 0, "too_close_to_tell": 1}, "mean_difference": 0.0533, "mean_absolute_difference_as_percent_of_the_mean_size": 0.0, "mean_absolute_difference_in_changes_between_members_as_percent_of_their_mean_size": 4.7}}}, {"quantity": "shift from free Hacac's O bonded to C, in eV", "methods_and_checks": ["Plane-wave PAW DFT in VASP 6.6.1, as the difference of total energies with and without a core hole, corrected on a surface for the hole's periodic images. Each functional takes the same structure, which r²SCAN+rVV10 in our DFT code relaxed, mostly from a learned potential's proposal. Each element's binding energies are tied to one measured line, so the functionals' agreement on their size shows little, and it's their changes between members that test them. The runs have a frozen core, and on our test molecules r²SCAN's 2p shifts of Al, Si, P and S were on average 6 to 7% larger than all-electron PySCF's, by up to 0.6 eV, and some metals' were off by as large a share or more. A small shift whose initial- and final-state parts nearly cancel can be off by a larger one. A member with unlike atoms of an element gives the sort that its note names. Unless the quantity names an element, that atom can be of another element from one member to the next, as the one that binds comes first. Outside metals each face has its own zero, its vacuum level, so a change of binding energy between faces includes that of their potentials, and spectra wouldn't show it as it stands. Members can differ in their site and coverage, and their own records have the known errors."], "members": [{"member": "bare bixbyite Y₂O₃(111)", "note": "1s of O in C5H7O2, bonded to C, and to 2 Y of the surface; counted from free Hacac's O bonded to C; its sort is unchecked against measurements", "r²SCAN": -0.61, "HSE06": -0.64, "PBEsol": -0.69}, {"member": "fluorinated bixbyite Y₂O₃(111), with 3.1 bridging F per nm²", "note": "1s of O in C5H7O2, bonded to C, and to 2 Y of the surface; counted from free Hacac's O bonded to C; its sort is unchecked against measurements", "r²SCAN": -0.71, "HSE06": -0.75, "PBEsol": -0.76}, {"member": "hydroxylated bixbyite Y₂O₃(111), with 3.1 bridging OH per nm²", "note": "1s of O in C5H7O2, bonded to C, and to 2 Y of the surface; counted from free Hacac's O bonded to C; its sort is unchecked against measurements", "r²SCAN": -1.46, "HSE06": -1.51, "PBEsol": -1.52}], "agreement": {"margin": 0.1, "all methods": {"on_each_member's_sign": {"agree": 3, "disagree": 0}, "on_each_pair's_order": {"agree": 2, "disagree": 0, "too_close_to_tell": 1}}, "HSE06 against r²SCAN": {"on_each_member's_sign": {"agree": 3, "disagree": 0}, "on_each_pair's_order": {"agree": 2, "disagree": 0, "too_close_to_tell": 1}, "mean_difference": -0.04, "mean_absolute_difference_as_percent_of_the_mean_size": 4.3, "mean_absolute_difference_in_changes_between_members_as_percent_of_their_mean_size": 2.4}, "PBEsol against r²SCAN": {"on_each_member's_sign": {"agree": 3, "disagree": 0}, "on_each_pair's_order": {"agree": 2, "disagree": 0, "too_close_to_tell": 1}, "mean_difference": -0.0633, "mean_absolute_difference_as_percent_of_the_mean_size": 6.8, "mean_absolute_difference_in_changes_between_members_as_percent_of_their_mean_size": 3.5}}}, {"quantity": "C 1s binding energy from the clean face's vacuum level, in eV", "methods_and_checks": ["Plane-wave PAW DFT in VASP 6.6.1, as the difference of total energies with and without a core hole, corrected on a surface for the hole's periodic images. Each functional takes the same structure, which r²SCAN+rVV10 in our DFT code relaxed, mostly from a learned potential's proposal. Each element's binding energies are tied to one measured line, so the functionals' agreement on their size shows little, and it's their changes between members that test them. The runs have a frozen core, and on our test molecules r²SCAN's 2p shifts of Al, Si, P and S were on average 6 to 7% larger than all-electron PySCF's, by up to 0.6 eV, and some metals' were off by as large a share or more. A small shift whose initial- and final-state parts nearly cancel can be off by a larger one. A member with unlike atoms of an element gives the sort that its note names. Unless the quantity names an element, that atom can be of another element from one member to the next, as the one that binds comes first. Outside metals each face has its own zero, its vacuum level, so a change of binding energy between faces includes that of their potentials, and spectra wouldn't show it as it stands. Members can differ in their site and coverage, and their own records have the known errors."], "members": [{"member": "bare bixbyite Y₂O₃(111)", "note": "1s of C in C5H7O2, bonded to O and 2 C; its own record has a doubt; its sort is unchecked against measurements. Its energy was slow to settle, probably as electrons drifted into a level that the hole pulls down, so every functional's value may include some or all of that transfer.", "HSE06": 292.24, "PBEsol": 291.91}, {"member": "fluorinated bixbyite Y₂O₃(111), with 3.1 bridging F per nm²", "note": "1s of C in C5H7O2, bonded to O and 2 C; its own record has a doubt; its sort is unchecked against measurements. Its energy was slow to settle, probably as electrons drifted into a level that the hole pulls down, so every functional's value may include some or all of that transfer.", "HSE06": 292.08, "PBEsol": 291.77}, {"member": "hydroxylated bixbyite Y₂O₃(111), with 3.1 bridging OH per nm²", "note": "1s of C in C5H7O2, bonded to O and 2 C; its own record has a doubt; its sort is unchecked against measurements. Its energy was slow to settle, probably as electrons drifted into a level that the hole pulls down, so every functional's value may include some or all of that transfer.", "r²SCAN": 291.18, "HSE06": 291.44, "PBEsol": 291.11}]}, {"quantity": "shift from free Hacac's C bonded to O and 2 C, in eV", "methods_and_checks": ["Plane-wave PAW DFT in VASP 6.6.1, as the difference of total energies with and without a core hole, corrected on a surface for the hole's periodic images. Each functional takes the same structure, which r²SCAN+rVV10 in our DFT code relaxed, mostly from a learned potential's proposal. Each element's binding energies are tied to one measured line, so the functionals' agreement on their size shows little, and it's their changes between members that test them. The runs have a frozen core, and on our test molecules r²SCAN's 2p shifts of Al, Si, P and S were on average 6 to 7% larger than all-electron PySCF's, by up to 0.6 eV, and some metals' were off by as large a share or more. A small shift whose initial- and final-state parts nearly cancel can be off by a larger one. A member with unlike atoms of an element gives the sort that its note names. Unless the quantity names an element, that atom can be of another element from one member to the next, as the one that binds comes first. Outside metals each face has its own zero, its vacuum level, so a change of binding energy between faces includes that of their potentials, and spectra wouldn't show it as it stands. Members can differ in their site and coverage, and their own records have the known errors."], "members": [{"member": "bare bixbyite Y₂O₃(111)", "note": "1s of C in C5H7O2, bonded to O and 2 C; counted from free Hacac's C bonded to O and 2 C (the mean of 2 such atoms, at 292.87 eV in r²SCAN); its own record has a doubt; its sort is unchecked against measurements. Its energy was slow to settle, probably as electrons drifted into a level that the hole pulls down, so every functional's value may include some or all of that transfer.", "HSE06": -0.8, "PBEsol": -0.94}, {"member": "fluorinated bixbyite Y₂O₃(111), with 3.1 bridging F per nm²", "note": "1s of C in C5H7O2, bonded to O and 2 C; counted from free Hacac's C bonded to O and 2 C (the mean of 2 such atoms, at 292.87 eV in r²SCAN); its own record has a doubt; its sort is unchecked against measurements. Its energy was slow to settle, probably as electrons drifted into a level that the hole pulls down, so every functional's value may include some or all of that transfer.", "HSE06": -0.96, "PBEsol": -1.08}, {"member": "hydroxylated bixbyite Y₂O₃(111), with 3.1 bridging OH per nm²", "note": "1s of C in C5H7O2, bonded to O and 2 C; counted from free Hacac's C bonded to O and 2 C (the mean of 2 such atoms, at 292.87 eV in r²SCAN); its own record has a doubt; its sort is unchecked against measurements. Its energy was slow to settle, probably as electrons drifted into a level that the hole pulls down, so every functional's value may include some or all of that transfer.", "r²SCAN": -1.69, "HSE06": -1.61, "PBEsol": -1.74}]}, {"quantity": "shift from free Hacac's C bonded to H and 2 C, in eV", "methods_and_checks": ["Plane-wave PAW DFT in VASP 6.6.1, as the difference of total energies with and without a core hole, corrected on a surface for the hole's periodic images. Each functional takes the same structure, which r²SCAN+rVV10 in our DFT code relaxed, mostly from a learned potential's proposal. Each element's binding energies are tied to one measured line, so the functionals' agreement on their size shows little, and it's their changes between members that test them. The runs have a frozen core, and on our test molecules r²SCAN's 2p shifts of Al, Si, P and S were on average 6 to 7% larger than all-electron PySCF's, by up to 0.6 eV, and some metals' were off by as large a share or more. A small shift whose initial- and final-state parts nearly cancel can be off by a larger one. A member with unlike atoms of an element gives the sort that its note names. Unless the quantity names an element, that atom can be of another element from one member to the next, as the one that binds comes first. Outside metals each face has its own zero, its vacuum level, so a change of binding energy between faces includes that of their potentials, and spectra wouldn't show it as it stands. Members can differ in their site and coverage, and their own records have the known errors."], "members": [{"member": "bare bixbyite Y₂O₃(111)", "note": "1s of C in C5H7O2, bonded to H and 2 C; counted from free Hacac's C bonded to H and 2 C; its sort is unchecked against measurements", "r²SCAN": -0.76, "HSE06": -0.76, "PBEsol": -0.82}, {"member": "fluorinated bixbyite Y₂O₃(111), with 3.1 bridging F per nm²", "note": "1s of C in C5H7O2, bonded to H and 2 C; counted from free Hacac's C bonded to H and 2 C; its sort is unchecked against measurements", "PBEsol": -1.06}, {"member": "hydroxylated bixbyite Y₂O₃(111), with 3.1 bridging OH per nm²", "note": "1s of C in C5H7O2, bonded to H and 2 C; counted from free Hacac's C bonded to H and 2 C; its sort is unchecked against measurements", "r²SCAN": -1.55, "HSE06": -1.56, "PBEsol": -1.59}]}, {"quantity": "shift from free Hacac's C bonded to 3 H and C, in eV", "methods_and_checks": ["Plane-wave PAW DFT in VASP 6.6.1, as the difference of total energies with and without a core hole, corrected on a surface for the hole's periodic images. Each functional takes the same structure, which r²SCAN+rVV10 in our DFT code relaxed, mostly from a learned potential's proposal. Each element's binding energies are tied to one measured line, so the functionals' agreement on their size shows little, and it's their changes between members that test them. The runs have a frozen core, and on our test molecules r²SCAN's 2p shifts of Al, Si, P and S were on average 6 to 7% larger than all-electron PySCF's, by up to 0.6 eV, and some metals' were off by as large a share or more. A small shift whose initial- and final-state parts nearly cancel can be off by a larger one. A member with unlike atoms of an element gives the sort that its note names. Unless the quantity names an element, that atom can be of another element from one member to the next, as the one that binds comes first. Outside metals each face has its own zero, its vacuum level, so a change of binding energy between faces includes that of their potentials, and spectra wouldn't show it as it stands. Members can differ in their site and coverage, and their own records have the known errors."], "members": [{"member": "bare bixbyite Y₂O₃(111)", "note": "1s of C in C5H7O2, bonded to 3 H and C; counted from free Hacac's C bonded to 3 H and C (the mean of 2 such atoms, at 291.05 eV in r²SCAN, which lie from 290.88 to 291.21); its sort is unchecked against measurements", "r²SCAN": -0.65, "HSE06": -0.63, "PBEsol": -0.72}, {"member": "fluorinated bixbyite Y₂O₃(111), with 3.1 bridging F per nm²", "note": "1s of C in C5H7O2, bonded to 3 H and C; counted from free Hacac's C bonded to 3 H and C (the mean of 2 such atoms, at 291.05 eV in r²SCAN, which lie from 290.88 to 291.21); its sort is unchecked against measurements", "r²SCAN": -1.01, "HSE06": -0.99}, {"member": "hydroxylated bixbyite Y₂O₃(111), with 3.1 bridging OH per nm²", "note": "1s of C in C5H7O2, bonded to 3 H and C; counted from free Hacac's C bonded to 3 H and C (the mean of 2 such atoms, at 291.05 eV in r²SCAN, which lie from 290.88 to 291.21); its sort is unchecked against measurements", "r²SCAN": -1.51, "HSE06": -1.5, "PBEsol": -1.56}]}, {"quantity": "shift from the substrate's own line, of a surface atom that the species has changed, in eV", "methods_and_checks": ["Plane-wave PAW DFT in VASP 6.6.1, as the difference of total energies with and without a core hole, corrected on a surface for the hole's periodic images. Each functional takes the same structure, which r²SCAN+rVV10 in our DFT code relaxed, mostly from a learned potential's proposal. Each element's binding energies are tied to one measured line, so the functionals' agreement on their size shows little, and it's their changes between members that test them. The runs have a frozen core, and on our test molecules r²SCAN's 2p shifts of Al, Si, P and S were on average 6 to 7% larger than all-electron PySCF's, by up to 0.6 eV, and some metals' were off by as large a share or more. A small shift whose initial- and final-state parts nearly cancel can be off by a larger one. A member with unlike atoms of an element gives the sort that its note names. Unless the quantity names an element, that atom can be of another element from one member to the next, as the one that binds comes first. Outside metals each face has its own zero, its vacuum level, so a change of binding energy between faces includes that of their potentials, and spectra wouldn't show it as it stands. Members can differ in their site and coverage, and their own records have the known errors."], "members": [{"member": "bare bixbyite Y₂O₃(111)", "note": "3d5/2 of surface Y bonded to 5 O, and to 2 O of the species; its sort is unchecked against measurements", "r²SCAN": 0.35, "HSE06": 0.36, "PBEsol": 0.31}, {"member": "fluorinated bixbyite Y₂O₃(111), with 3.1 bridging F per nm²", "note": "3d5/2 of surface Y bonded to 5 O, and to 2 O of the species; its sort is unchecked against measurements", "r²SCAN": 0.5, "HSE06": 0.53, "PBEsol": 0.46}, {"member": "hydroxylated bixbyite Y₂O₃(111), with 3.1 bridging OH per nm²", "note": "3d5/2 of surface Y bonded to 5 O, and to 2 O of the species; its sort is unchecked against measurements", "r²SCAN": 0.66, "HSE06": 0.7, "PBEsol": 0.61}], "agreement": {"margin": 0.1, "all methods": {"on_each_member's_sign": {"agree": 3, "disagree": 0}, "on_each_pair's_order": {"agree": 3, "disagree": 0}}, "HSE06 against r²SCAN": {"on_each_member's_sign": {"agree": 3, "disagree": 0}, "on_each_pair's_order": {"agree": 3, "disagree": 0}, "mean_difference": 0.0267, "mean_absolute_difference_as_percent_of_the_mean_size": 5.3, "mean_absolute_difference_in_changes_between_members_as_percent_of_their_mean_size": 9.7}, "PBEsol against r²SCAN": {"on_each_member's_sign": {"agree": 3, "disagree": 0}, "on_each_pair's_order": {"agree": 3, "disagree": 0}, "mean_difference": -0.0433, "mean_absolute_difference_as_percent_of_the_mean_size": 8.6, "mean_absolute_difference_in_changes_between_members_as_percent_of_their_mean_size": 3.2}}}]}